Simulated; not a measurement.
{"formula": "NbS2", "space_group": "R-3m", "property": "Raman spectrum", "method": {"name": "harmonic modes at Γ, from force constants by displacements in r²SCAN+rVV10", "program": "The DFT code, with our own scripts for the modes and their symmetries", "known_error": "In our tests on 8 metals, half of 23 measured Raman lines were met within 2.1%, but three were 13 to 15% off."}, "notes": ["The lines' areas aren't calculated.", "The k-points can move a metal's low modes far: in our tests a denser mesh raised one by half in one metal, and made a large imaginary one real in another.", "Wavevectors q are in the reciprocal axes of the conventional cell."], "caution": "Some of these results are doubtful; see the notes after them.", "values": {"lines_allowed_by_symmetry": 2, "strongest_line_cm-1": null, "strongest_line_percent_of_area": null, "strongest_line_efficiency_1e-9_per_cm_per_sr": null, "total_efficiency_1e-9_per_cm_per_sr": null, "lines": [{"frequency_cm-1": 253, "symmetry": "Eg", "kinetic_energy_and_motion": "S 100%"}, {"frequency_cm-1": 366, "symmetry": "A1g", "kinetic_energy_and_motion": "S 100%"}], "optical_modes_by_where_symmetry_allows_them": {"Raman": "A1g + Eg", "infrared": "A2u + Eu"}}, "structure": {"cell": {"a": 3.373, "c": 18.238}, "sites": [["Nb", "3a", 0, 0, 0], ["S", "6c", 0, 0, 0.2495]], "relaxed_in": "r²SCAN+rVV10", "starting_structure": "a calculated one from the Materials Project"}, "ground_state": {"method": "r²SCAN+rVV10", "program": "dft", "energy_above_hull_meV_per_atom": 50, "magnetic_order": "none"}, "notes_on_the_results": {"notes": ["In r²SCAN+rVV10 the crystal has no gap, so any laser would be in resonance.", "Its harmonic spectrum, by frozen waves, has a mode of 92i cm⁻¹ at q = (1/4, 0, 1), so the crystal may distort at 0 K, and all of this is for the undistorted structure.", "The remaining notes are on the crystal's structure and ground state.", "The crystal lies 50 meV per atom above another structure of this formula, one from the Materials Project in space group P6_3/mmc."]}, "run_times": {"this_property": ["r²SCAN+rVV10 finite-difference Γ-point phonons with their ground state (3 atoms, 4,000 k-points): 54 s on 16 vCPUs (AMD EPYC)."]}}